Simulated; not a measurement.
{"formula": "Rb2In3", "space_group": "I4/mmm", "property": "orbital make-up of the electronic states", "method": {"name": "r²SCAN, with Löwdin's projections of the states", "program": "our DFT code", "known_error": "In our tests on 61 crystals, our DFT code and VASP agreed within 0.05 eV on a centre and 1 point on a share nine times in ten, but another choice of orbitals often changes a share by 10 to 60% of itself, and typically moves a centre by 0.1 eV, or by 0.3 for an early metal's d and 0.7 for a metal's p."}, "notes": ["Our DFT code projects the states on free atoms' orbitals, made orthogonal by Löwdin's method, and our own script averages over energy, so counts and shares are approximate.", "A shell's centre is the mean energy of the middle 80% of its filled states, over all its element's atoms, and its marks are the means around their 10% and 90% points. Its count includes its share of the bonds, so a formally empty shell has one too.", "Energies are from the valence-band top, and states are counted down to −17 eV. A shell may have gaps between its marks, so its centre is a mean and needn't be a level. Weight in a distant band can pull a mark far out, and the centre too.", "The shares of the highest filled and the lowest empty state are means over any states that are degenerate with them. Those within 0.3 eV can differ, since a flatter band nearby can outweigh that state.", "The rest of the states lies in shells that aren't named, such as most elements' outer s, or in no orbital, as between the atoms. Most metals' empty p shells aren't projected on, so their neighbours' counts and shares take in part of that weight.", "These states are calculated without spin–orbit coupling, which would split In 5p and Rb 4p."], "caution": "The crystal's structure or ground state is in some doubt; see the notes after the results.", "structure": {"cell": {"a": 6.914, "c": 15.941}, "sites": [["Rb", "4d", 0, 0.5, 0.25], ["Rb", "4e", 0, 0, 0.3905], ["In", "4e", 0, 0, 0.1468], ["In", "8i", 0.2956, 0, 0]], "relaxed_in": "r²SCAN", "starting_structure": "a calculated one from the Materials Project"}, "values": {"filled_shells": {"Rb 4p": {"electrons_per_atom": 6.0, "centre_eV": -12.97, "lower_mark_eV": -13.3, "upper_mark_eV": -12.8}, "In 5s": {"electrons_per_atom": 1.2, "centre_eV": -5.12, "lower_mark_eV": -8.3, "upper_mark_eV": -2.4}, "In 5p": {"electrons_per_atom": 2.3, "centre_eV": -2.09, "lower_mark_eV": -6.5, "upper_mark_eV": -0.4}}, "shares_within_0.3_eV_of_the_valence_band_top_percent": {"In 5p": 83, "In 5s": 5, "the rest": 11}, "shares_within_0.3_eV_of_the_conduction_band_bottom_percent": {"In 5p": 41, "In 5s": 32, "the rest": 27}, "shares_of_the_highest_filled_state_percent": {"In 5p": 86, "In 5s": 5, "the rest": 9}, "shares_of_the_lowest_empty_state_percent": {"In 5s": 95, "In 5p": 1, "the rest": 4}}, "ground_state": {"method": "r²SCAN", "program": "our DFT code", "energy_above_hull_meV_per_atom": 0, "magnetic_order": "none"}, "notes_on_the_results": {"notes": ["The highest energy at which Rb 4p holds most of the states is −12.78 eV, and the next band begins 4.25 eV above that.", "The remaining notes are on the crystal's structure and ground state.", "In r²SCAN, a gap as narrow as this crystal's is often half the real one, or less."]}, "run_times": {"this_property": ["Our DFT code, r²SCAN single point with density of states (10 atoms, 5×5×5 k-mesh, 9×9×9 k-mesh for the density of states): 17 s on 16 vCPUs (AMD EPYC)."]}}